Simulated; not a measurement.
{"formula": "HfMo5", "space_group": "Cmmm", "property": "Bader charges", "method": {"name": "r²SCAN, with Bader's analysis of the density", "program": "our DFT code", "known_error": "In our tests on over 100 crystals, our DFT code's and VASP's mean charges of an element differed by 0.01 e in the median, and by about 0.3 e at most, in perchlorates, where our DFT code's match a calculation with all the electrons."}, "notes": ["Sites are numbered by element in the order of the structure's list, and are given only where an element's atoms differ by 0.05 e or more.", "A Bader charge is not an oxidation state: in a salt it's usually smaller, and in an alloy it also counts how the atoms share the space.", "Our own script averages the atoms' charges, and gives any maximum of the density on a bond between two like atoms of a non-metal or metalloid to those atoms.", "Electrons between the atoms, as in an electride, count as an atom's unless the density has a maximum there.", "The values leave out spin–orbit coupling."], "structure": {"cell": {"a": 4.547, "b": 13.513, "c": 3.192}, "sites": [["Hf", "2a", 0, 0, 0], ["Mo", "2c", 0.5, 0, 0.5], ["Mo", "4i", 0, 0.3328, 0], ["Mo", "4j", 0, 0.1731, 0.5]], "relaxed_in": "r²SCAN", "starting_structure": "a calculated one from the Alexandria database"}, "values": {"mean_charges_e": {"Hf": 1.12, "Mo": -0.22}, "charges_of_unlike_sites_e": {"Mo1": -0.49, "Mo2": -0.07, "Mo3": -0.24}, "mean_basin_volumes_Å3": {"Hf": 13.6, "Mo": 16.9}}, "ground_state": {"method": "r²SCAN", "program": "our DFT code", "energy_above_hull_meV_per_atom": 53, "magnetic_order": "none"}, "run_times": {"this_property": ["Our DFT code, r²SCAN single point with Bader charges (6 atoms, 936 k-points): 33 s on 4 vCPUs (AMD EPYC)."]}}